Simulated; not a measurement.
{"formula": "BaGd2O4", "space_group": "Fd-3m", "property": "altermagnetism and spin splitting", "method": {"name": "r²SCAN", "program": "dft", "known_error": "Its classing of a given order agreed with a second analysis for all 137 antiferromagnets in our tests, and r²SCAN overstated the largest splitting by 40% in the one metal that we set against photoemission (Yang et al., arXiv:2405.12575)."}, "notes": ["A mean splitting is over a k-mesh with points where symmetry allows no splitting, which in our tests made it typically 5% too low, and can hide most of a small one.", "The search can miss an order that alternates from cell to cell, which would be no altermagnet. In our tests on 166 altermagnets that such a search had put below all other sorts of order, a missed one cut that lead by over 25% in a quarter of them, and lay below the altermagnet in two.", "The remaining notes are on the crystal's structure and ground state.", "The gap in r²SCAN is typically 20 to 30% too narrow, by our tests.", "r²SCAN can choose the wrong magnetic order, or give one to a crystal that really has none."], "caution": "The crystal's structure or ground state is in some doubt; see the notes after the results.", "values": {"is_altermagnet": true, "largest_spin_moment_within_a_sphere_μB": 6.86, "wave_type": "d", "mean_splitting_in_the_top_1_eV_of_filled_states_eV": 0.039, "mean_splitting_in_the_bottom_1_eV_of_empty_states_eV": 0.024, "largest_splitting_in_those_filled_states_eV": 0.241, "is_clearly_below_other_sorts_of_order": false, "best_other_order_less_best_altermagnet_meV_per_magnetic_atom": 0.0}, "structure": {"origin_choice": 2, "cell": {"a": 10.088}, "sites": [["Ba", "8a", 0.125, 0.125, 0.125], ["Gd", "16d", 0.5, 0.5, 0.5], ["O", "32e", 0.2698, 0.2698, 0.2698]], "relaxed_in": "r²SCAN", "starting_structure": "a calculated one from the Open Quantum Materials Database"}, "ground_state": {"method": "r²SCAN", "program": "dft", "energy_above_hull_meV_per_atom": 28, "magnetic_order": "antiferromagnetic"}, "notes_on_the_results": {"notes": ["In the calculated order, spins are opposed in 2/3 of the Gd–Gd pairs at 3.57 Å. The real crystal's pattern can be another.", "It is an altermagnet, of d-wave type. No translation or inversion takes one spin's atoms to the other's, but a fourfold screw rotation does. So the two spins' bands are split, with a sign that changes across two surfaces through Γ. Of the orders that were searched, the best that isn't an altermagnet lies within 0.5 meV per Gd of it, which is too close to rank. That compares the best order of each sort on the structure and k-points of the search's rougher runs, and so leaves out what each gains by relaxing.", "The splittings leave out spin–orbit coupling, and are between each band and the same band of the other spin at its k-point. The largest splitting found in the top 1 eV of the filled states is 0.24 eV, between −1.16 and −0.92 eV from the valence top, at a point near k = (0.33, 0.33, 0). Bands are paired in order of energy, which understates a splitting where they cross. Here k is in the reciprocal axes of the conventional cell.", "The remaining notes are on the crystal's structure and ground state.", "The crystal lies 28 meV per atom above another structure of this formula, one from the Materials Project in space group Pnma."]}}